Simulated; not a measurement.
{"formula": "Fr2AuBr7", "space_group": "I4/mmm", "property": "refractive index and optical absorption", "method": {"name": "r²SCAN+rVV10 by independent particles, moved to HSE06's gap, without excitons, local fields, phonons or spin–orbit coupling", "program": "dft", "known_error": "In our tests on 54 crystals with direct gaps over 1.2 eV, it missed the refractive index measured below the gap by 3% on average, while Abbe numbers were about a quarter too high, and absorption near the edge was often only half the measured."}, "notes": ["Local fields, which are strong in a molecule or a molecular ion, would lower the index most along its bonds, and can halve the birefringence. If p, d or f levels of Au form a band edge, spin–orbit coupling mixes them, which can shrink the spread between polarisations.", "The onsets share the error of HSE06's gap. In our one test on a compound with trivalent Cu, Ag or Au, the mixed-valent AgO, HSE06's gap was a few tenths of an eV narrower than the measured one, though it often overstates other metals' gaps between d levels.", "Coordinates of k are in the reciprocal axes of the conventional cell.", "The remaining notes are on the crystal's structure and ground state.", "Nearly all the compounds of Fr from which the hull is built are copies of like elements' compounds, so a missing competing phase is likelier than usual.", "In our tests on compounds of Rh, Ir, Pd, Pt or Au with oxygen or a halogen, the gap in r²SCAN+rVV10 was typically 30 to 50% narrower than HSE06's, which may itself be too wide.", "With spin–orbit coupling a gap in r²SCAN+rVV10 is usually too narrow, so it needn't be nearer the real one than the gap without."], "structure": {"cell": {"a": 8.018, "c": 11.298}, "sites": [["Fr", "4d", 0, 0.5, 0.25], ["Au", "2a", 0, 0, 0], ["Br", "2b", 0, 0, 0.5], ["Br", "4e", 0, 0, 0.2738], ["Br", "8h", 0.2172, 0.2172, 0]], "relaxed_in": "r²SCAN+rVV10", "starting_structure": "a guess, made by putting other elements into another crystal's structure, with its cell estimated from like compounds, by learned potentials and a fit to DFT's volumes"}, "values": {"refractive_index_at_long_wavelengths": 2.39, "electronic_permittivity": 5.72, "refractive_index_at_589_nm": 3.35, "refractive_index_at_589_nm_by_polarisation": {"across c": 3.5, "along c": 3.06}, "birefringence_at_long_wavelengths": 0.222, "birefringence_at_589_nm": 0.437, "abbe_number": null, "onset_of_direct_absorption_at_1_per_μm_eV": 2.03, "onset_above_band_gap_eV": 0.09, "onset_of_direct_absorption_at_10_per_μm_eV": 2.11, "direct_absorption_at_589_nm_per_μm": 9.6, "efficiency_of_an_ideal_solar_cell_0.5_μm_thick_by_direct_absorption_percent": 20.9}, "ground_state": {"method": "r²SCAN+rVV10", "program": "dft", "energy_above_hull_meV_per_atom": 0, "magnetic_order": "none"}, "notes_on_the_results": {"notes": ["Every transition is moved up by 0.64 eV, which makes the least direct gap 2.03 eV, as in HSE06. The band gap in HSE06 is 1.95 eV, and without phonons nothing is absorbed between the two.", "The transition across r²SCAN+rVV10's least direct gap, at a point near k = (0.5, 0.5, 0.41), is allowed: its Kane energy 2|p|²/m is 2.98 eV, as a mean over polarisations (4.5 across c and 0.00 along c). That is summed over the 2 transitions within about 0.03 eV of the lowest.", "Some polarisation reaches 1 per μm at 2.03 eV, and at 2.82 eV all of them do, a spread of 0.79 eV. By axis, it is first reached at 2.03 eV across c and 2.82 eV along c.", "Up to 9 eV, the mean ε₂, smoothed by 0.1 eV, has 5 peaks, of which the lowest in energy and the most prominent are 7.3 at 2.5 eV, 11 at 3.0 eV, 4.4 at 4.1 eV and 4.5 at 8.4 eV.", "Light of 589 nm lies above the direct gap, so the index there is the real part of a complex one, which we haven't tested and which can change fast with the wavelength. The mean index doesn't rise from 656 nm to 486, where it is 2.93 and 2.48, so it has no Abbe number.", "Sunlight (AM1.5G) offers 15.8 mA/cm² above the band gap of 1.95 eV, of which a film 500 nm thick on a mirror, with no reflection at its front, absorbs 13.8 by direct transitions. With only the radiative loss of a perfect absorber with that gap, a film's efficiency would be 20.9%.", "In hindsight, the test on AgO probably shows no error of HSE06's."]}, "run_times": {"this_property": ["HSE06 single point with band energies, 2 runs (10 atoms, 75 k-points): 19 s (bands at 1 k-point) and 27 s (bands at 8 k-points) on 32 vCPUs (Intel Xeon).", "r²SCAN+rVV10 single point with independent-particle optics, 2 runs (10 atoms, 75 k-points): 26 s (1 k-point for the optics, 18 empty bands) and 2.9 min (62 empty bands, k·p interpolation between the k-points) on 4 vCPUs.", "Together these used 38 vCPU-minutes."]}}